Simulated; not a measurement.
{"formula": "PdC10N2H8Br2Cl2", "space_group": "P-1", "property": "band gap under pressure", "method": {"name": "r²SCAN+rVV10, from cells of slightly less and more volume with the shape and atoms relaxed, at 0 K", "program": "dft", "known_error": "In our tests of r²SCAN on nine mostly stiff crystals without moments, the gap's dE/d ln V was on average 1.0 eV from the measured one and its dE/dP 7 meV per GPa, though a soft crystal's error per GPa can be many times that."}, "notes": ["Its molecules, chains or layers are only weakly bound to one another, so the modulus, and any slope per GPa, is rough.", "The remaining notes are on the crystal's structure and ground state.", "In a crystal of molecules, the gap in r²SCAN+rVV10 was typically 35 to 45% narrower than by G₀W₀ in our tests."], "caution": "Some of these results are doubtful; see the notes after them.", "values": {"gap_slope_with_pressure_meV_per_GPa": 29.5, "gap_slope_with_log_volume_eV": -0.34, "least_direct_gap_slope_with_log_volume_eV": -0.28, "hydrostatic_bulk_modulus_GPa": 11.5}, "structure": {"cell": {"a": 5.351, "b": 7, "c": 9.444, "alpha": 74.94, "beta": 86.04, "gamma": 84.49}, "sites": [["N", "2i", 0.264, 0.9043, 0.8654], ["H", "2i", 0.0772, 0.6556, 0.872], ["H", "2i", 0.2085, 0.9549, 0.3303], ["H", "2i", 0.3665, 0.5435, 0.6892], ["H", "2i", 0.4784, 0.1414, 0.8481], ["Pd", "1a", 0, 0, 0], ["C", "2i", 0.2356, 0.7388, 0.8232], ["C", "2i", 0.3636, 0.0455, 0.2889], ["C", "2i", 0.3993, 0.6759, 0.7216], ["C", "2i", 0.4004, 0.2115, 0.3365], ["C", "2i", 0.4622, 0.0087, 0.8119], ["Br", "2i", 0.1852, 0.2803, 0.4852], ["Cl", "2i", 0.0497, 0.6956, 0.1693]], "relaxed_in": "r²SCAN+rVV10", "starting_structure": "a measured one from the Crystallography Open Database"}, "ground_state": {"method": "r²SCAN+rVV10", "program": "dft", "energy_above_hull_meV_per_atom": 292, "band_gap_eV": 2.79, "magnetic_order": "none"}, "notes_on_the_results": {"notes": ["With 2% less and more volume (steps of 0.02 in ln V), and the shape and atoms relaxed, the pressure changes by +0.25 and −0.21 GPa, which is a bulk modulus of 11.5 GPa. Each 1% of volume changes a by 0.56%, b by 0.07% and c by 0.40%, and the angles too.", "The r²SCAN+rVV10 gap changes by +7 meV when squeezed and by −7 meV when stretched, so dE/d ln V is −0.34 eV and dE/dP is 29.5 meV per GPa.", "The least direct gap changes by +6 meV when squeezed and by −6 meV when stretched, so its dE/d ln V is −0.28 eV and its dE/dP is 24.8 meV per GPa.", "A slope of under 1 eV in the volume is within the method's error, so even its sign is unsure."]}, "run_times": {"this_property": ["r²SCAN+rVV10 relaxation in a fixed cell, 11 runs (25 atoms, 140 k-points): from 28 s (1 step) to 86 s (7 steps) on 16 vCPUs (Intel Xeon), summing to 9.1 min.", "r²SCAN+rVV10 single point with band energies, 3 runs (25 atoms, 32 k-points): from 14 s (bands at 75 k-points) to 24 s (bands at 84 k-points) on 16 vCPUs (Intel Xeon), summing to 54 s.", "Together these used 2.7 vCPU-hours."]}}